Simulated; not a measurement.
{"formula": "NaCl", "space_group": "Fm-3m", "property": "the gap in a hybrid that is tuned to an exact condition in this crystal", "method": {"name": "an optimally tuned hybrid, starting from the crystal as relaxed in r²SCAN", "program": "Our DFT code; Quantum ESPRESSO 7.5 and the patched development version 8.0dev_s227 for the tuning; Wannier90 4.0.3", "run_in": "an optimally tuned hybrid", "in_general": "It is a PBE-based variant of Wing et al.'s hybrid (arXiv:2012.03278). Exact exchange has a share 1/ε∞ at long range. At short range it is tuned until removing an electron from a valence Wannier function costs its level's depth. Elements beyond Ni bring spin–orbit coupling. On 16 simple solids' measured cells, ours missed measured gaps by 0.13 eV on average, 0.4 at worst, allowing for omitted zero-point motion. Quantum ESPRESSO gives the energies, Wannier90 the function, pydefect the images' term and our DFT code the bands. Our own scripts find the share and the function's level and spread, and take spin–orbit coupling and off-mesh edges from a simpler hybrid.", "caveats": ["With r²SCAN's permittivity in place of a hybrid's, this version's gaps lay 0.1 eV under the published method's on average in 16 solids, and 0.3 eV under at most."]}, "notes": ["The crystal as relaxed in r²SCAN was calculated, with no atom moved, in a hybrid based on PBE whose share of exact exchange changes smoothly with the distance between electrons, from one value to another, and is half-way at 1.3 Å. That distance, set by a range parameter of 0.2 per bohr, is held fixed. Quantum ESPRESSO and Wannier90 tuned the share, and our DFT code gave the bands.", "The share at short range was tuned on a Wannier function of the topmost isolated valence bands (3 per formula unit), the one whose mean level was highest in a first trial. Its centre is at Cl, and its spread is 1.35 Å².", "This is the gap of a rigid lattice. Zero-point motion narrows MgO's by 0.5 eV and LiF's by 1.2 (Miglio et al., arXiv:2011.12765; Engel et al., arXiv:2205.04265)."], "structure": {"cell": {"a": 5.606}, "sites": [["Na", "4a", 0, 0, 0], ["Cl", "4b", 0.5, 0.5, 0.5]], "relaxed_in": "r²SCAN", "starting_structure": "a measured one from the Crystallography Open Database"}, "values": {"band_gap_by_the_optimally_tuned_hybrid_in_eV": 9.06, "excess_of_the_least_direct_gap_over_the_band_gap_by_the_optimally_tuned_hybrid_in_eV": 0, "tuned_share_of_exact_exchange_at_short_range_in_%": 50.8, "spread_of_the_Wannier_function_that_it's_tuned_on_in_Å²": 1.35}, "notes_on_the_results": {"notes": ["At long range the share is 41.4%, the inverse of the electronic permittivity, which by perturbation theory in r²SCAN is 2.41.", "In exact theory, taking an electron out of the highest filled level costs just that level's depth. A solid's bands are too spread out to show whether a hybrid obeys this, so it is asked of the function. In a cell of 32 atoms, with 0.97 eV added for the hole's periodic images, taking the electron out cost 0.40 eV more than the depth at a share of 37%, and 0.05 eV more than the depth at a share of 49%. A straight line through those gives the tuned share, 50.8%. An error of a tenth in the images' term would move that by 3.3 points.", "Band gap in the tuned hybrid, without spin–orbit coupling: 9.06 eV, direct, at Γ."]}, "run_times": {"this_calculation": ["Our DFT code, r²SCAN DFPT permittivity and Born charges with their ground state (2 atoms, 6×6×6 k-mesh): 7 s on 4 vCPUs (Intel Xeon).", "pydefect, image-charge correction: 3 s on 4 vCPUs (AMD EPYC).", "Our DFT code, PBE-based global hybrid single point with band energies (2 atoms, 5×5×5 k-mesh, bands at 1 k-point): 5 s on 16 vCPUs (AMD EPYC).", "Our DFT code, range-separated hybrid single point (2 atoms, 5×5×5 k-mesh): 2 s on 16 vCPUs (Intel Xeon)."]}}